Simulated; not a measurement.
{"formula": "Ti3Pd2Al2", "space_group": "R-3m", "property": "a calculation that gave no result", "of": {"calculation": "magnetocrystalline anisotropy", "settings": {"functional": "r2SCAN", "self-consistent": false}}, "method": {"name": "magnetocrystalline anisotropy, for the crystal as relaxed in r²SCAN", "program": "dft"}, "notes": ["The remaining notes are on the crystal's structure and ground state.", "r²SCAN can give a metal moments that are too large, or that the real one lacks, and can choose the wrong order."], "structure": {"cell": {"a": 4.432, "c": 19.456}, "sites": [["Ti", "3a", 0, 0, 0], ["Ti", "6c", 0, 0, 0.1436], ["Pd", "6c", 0, 0, 0.2791], ["Al", "6c", 0, 0, 0.4208]], "relaxed_in": "r²SCAN", "starting_structure": "a calculated one from the Alexandria database"}, "ground_state": {"method": "r²SCAN", "program": "dft", "energy_above_hull_meV_per_atom": 32, "magnetic_order": "ferromagnetic"}, "notes_on_the_results": {"notes": ["The anisotropy is not settled, since the spins' response to spin–orbit coupling could not be solved."]}, "run_times": {"this_calculation": ["r²SCAN single point with force-theorem magnetic anisotropy, stopped by an error (7 atoms, 392 k-points, spin-polarised): 10 s on 16 vCPUs (Intel Xeon)."]}}